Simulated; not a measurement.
{"formula": "Al12Si", "space_group": "Im-3", "property": "surface energy and work function", "of": {"face": "(1 0 0)", "terminations": ["4 Al, with 4 Al at 0.91 Å beneath it as cut", "Al4Si, with 4 Al at 1.43 Å beneath it as cut"]}, "method": {"name": "r²SCAN on a slab", "program": "dft", "known_error": "In our r²SCAN tests, work functions were 0.2 eV too low on average and up to 0.7 (37 faces of 16 crystals), and five elements' mean surface energies within 21% of measurement; compounds' are untested."}, "notes": ["The surface stress is rough: in our test on one face of a metal, it went from 0.8 to 1.9 N/m with the mesh and the thickness.", "The cut breaks 35.1 Al–Al (2.78 to 2.91 Å) and 7.0 Al–Si (2.72 Å) bonds per nm², for the two new faces together.", "The slab's two sides differ, so its energy and stress are their means, and any pair of numbers is in the order of the terminations.", "The slab is bare and stoichiometric. A learned potential (PET-OMat) chose its cut and starting positions, from which r²SCAN relaxed it, with its middle held. A reconstruction may have been missed, and no other thickness was tried."], "structure": {"cell": {"a": 7.553}, "sites": [["Al", "24g", 0, 0.1865, 0.3074], ["Si", "2a", 0, 0, 0]], "relaxed_in": "r²SCAN", "starting_structure": "a calculated one from the Open Quantum Materials Database", "slab": {"atoms": 39, "thickness_A": 11.3, "surface_cell": {"a": 7.55, "b": 7.55, "gamma": 90.0}}}, "values": {"mean_surface_energy_J_per_m2": 0.9, "work_function_eV": [4.2, 4.26], "mean_tensile_surface_stress_averaged_over_directions_N_per_m": 1.2, "outer_atoms_move_out_from_slab_middle_A": [{"Al": -0.06}, {"Al": -0.08, "Si": -0.09}]}, "ground_state": {"method": "r²SCAN", "program": "dft", "energy_above_hull_meV_per_atom": 128, "magnetic_order": "none"}, "notes_on_the_results": {"notes": ["Another cut of this face gives 0.96 J/m²."]}, "run_times": {"this_property": ["The learned potential PET-OMat, first guess at the structure, which DFT may not use (13 atoms): 11 s on 4 vCPUs (AMD EPYC).", "The learned potential PET-OMat, screening and relaxations of candidate slabs, 4 runs: from 37 s (at most 112 atoms, 1 face) to 2.9 min (at most 112 atoms, 8 faces) on 16 vCPUs, summing to 6.6 min.", "r²SCAN relaxation in a fixed cell, 5 runs (cell with vacuum): from 13 s (39 atoms, 25 k-points, 4 steps) to 45 s (52 atoms, 20 k-points, 5 steps) on 16 vCPUs, summing to 2.1 min.", "r²SCAN single point, 9 runs: from 17 s (26 atoms, 81 k-points, cell with vacuum) to 84 s (13 atoms, 1,053 k-points) on 16 vCPUs, summing to 6.4 min.", "Together these used 4.0 vCPU-hours.", "These runs were for 5 cuts of its faces together."]}}